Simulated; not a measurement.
{"formula": "Tl", "space_group": "Im-3m", "property": "surface energy and work function", "of": {"face": "(2 1 1)", "termination": "half a plane of Tl, with Tl at 1.60 Å beneath it as cut"}, "method": {"name": "r²SCAN on a slab", "program": "dft"}, "notes": ["The cut leaves half of one plane on each side, and a face that ends in a whole plane can have very different values.", "The cut breaks 21.3 Tl–Tl (3.39 Å) bonds per nm², for the two new faces together.", "The slab is bare and stoichiometric. A learned potential (PET-OMat) chose its cut and starting positions, from which r²SCAN relaxed it.", "The values leave out spin–orbit coupling."], "caution": "Some of these results are doubtful; see the notes after them.", "values": {"surface_energy_J_per_m2": null, "work_function_eV": null}, "structure": {"cell": {"a": 3.919}, "sites": [["Tl", "2a", 0, 0, 0]], "relaxed_in": "r²SCAN", "starting_structure": "a calculated one from the Materials Project", "slab": {"atoms": 20, "thickness_A": 16.0, "surface_cell": {"a": 3.39, "b": 11.08, "gamma": 90.0}}}, "ground_state": {"method": "r²SCAN", "program": "dft", "energy_above_hull_meV_per_atom": 5, "magnetic_order": "none"}, "notes_on_the_results": {"notes": ["More than 3.5 Å below the face, neighbouring atoms move 0.7 Å against each other as the slab relaxes, so it may no longer be a piece of this crystal. So its figures are unreliable, and none is given as a value.", "The remaining notes are on the crystal's structure and ground state.", "r²SCAN puts another form of this element lower, and its energy above the hull is measured from that."], "on_the_method": {"known_error": "None applies, since it gives no value."}}, "run_times": {"this_property": ["The learned potential PET-OMat, first guess at the structure, which DFT may not use (1 atom): 11 s on 4 vCPUs (AMD EPYC).", "The learned potential PET-OMat, screening and relaxations of candidate slabs, 3 runs (at most 112 atoms): from 18 s (1 face) to 34 s (7 faces) on 16 vCPUs, summing to 71 s.", "r²SCAN relaxation in a fixed cell, 2 runs (cell with vacuum): 11 s (6 atoms, 121 k-points, 3 steps) and 12 s (8 atoms, 100 k-points, 4 steps) on 4 vCPUs (Intel Xeon).", "r²SCAN relaxation in a fixed cell, 3 runs (cell with vacuum): from 18 s (16 atoms, 50 k-points, 5 steps) to 86 s (20 atoms, 44 k-points, 12 steps) on 16 vCPUs, summing to 2.1 min.", "r²SCAN single point, 6 runs: from 13 s (1 atom, 6,144 k-points) to 45 s (1 atom, 6,560 k-points) on 4 vCPUs (Intel Xeon), summing to 2.5 min.", "r²SCAN single point, 4 runs: from 8 s (10 atoms, 160 k-points, cell with vacuum) to 22 s (16 atoms, 98 k-points, cell with vacuum) on 16 vCPUs, summing to 57 s.", "Together these used 80 vCPU-minutes.", "These runs were for 5 cuts of its faces together."]}}